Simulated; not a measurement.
{"formula": "Na2PdCl4", "space_group": "P4/ncc", "property": "band gap under pressure", "method": {"name": "r²SCAN, from cells of slightly less and more volume with the shape and atoms relaxed, at 0 K", "program": "our DFT code", "known_error": "In our tests of r²SCAN on nine mostly stiff crystals without moments, the gap's dE/d ln V was on average 1.0 eV from the measured one and its dE/dP 7 meV per GPa, though a soft crystal's error per GPa can be many times that."}, "notes": ["The remaining notes are on the crystal's structure and ground state.", "In our tests on compounds of Rh, Ir, Pd, Pt or Au with oxygen or a halogen, the gap in r²SCAN was typically 30 to 50% narrower than HSE06's, which may itself be too wide."], "caution": "The crystal's structure or ground state is in some doubt; see the notes after the results.", "structure": {"origin_choice": 2, "cell": {"a": 9.597, "c": 7.437}, "sites": [["Na", "8f", 0.0571, 0.9429, 0.25], ["Pd", "4c", 0.25, 0.25, 0.0663], ["Cl", "16g", 0.0144, 0.1947, 0.0707]], "relaxed_in": "r²SCAN", "starting_structure": "a measured one from the Crystallography Open Database"}, "values": {"gap_slope_with_pressure_meV_per_GPa": -56.4, "gap_slope_with_log_volume_eV": 1.09, "least_direct_gap_slope_with_log_volume_eV": 1.09, "hydrostatic_bulk_modulus_GPa": 19.3}, "ground_state": {"method": "r²SCAN", "program": "our DFT code", "energy_above_hull_meV_per_atom": 0, "band_gap_eV": 1.46, "magnetic_order": "none"}, "notes_on_the_results": {"notes": ["With 2% less and more volume (steps of 0.02 in ln V), and the shape and atoms relaxed, the pressure changes by +0.41 and −0.36 GPa, which is a bulk modulus of 19.3 GPa. Each 1% of volume changes a by 0.32% and c by 0.37%.", "The r²SCAN gap changes by −22 meV when squeezed and by +22 meV when stretched, so dE/d ln V is 1.09 eV and dE/dP is −56.4 meV per GPa.", "The gap stays direct, so the least direct gap has nearly the same slope.", "The remaining notes are on the crystal's structure and ground state.", "Only estimates put some other structures of this formula higher, so one may still be lower. They rest on stored DFT results in ABINIT's r²SCAN, shifted by a fit to the scale of our DFT code's r²SCAN. Only the shift depends on structures that a learned potential relaxed."]}, "run_times": {"this_property": ["Our DFT code, r²SCAN relaxation in a fixed cell, 5 runs (28 atoms, 54 k-points): from 11 s (1 step) to 24 s (5 steps) on 16 vCPUs (AMD EPYC), summing to 82 s.", "Our DFT code, r²SCAN single point with band energies, 3 runs (28 atoms, 3×3×3 k-mesh, bands at 31 k-points): 14 to 16 s each on 16 vCPUs (AMD EPYC), summing to 45 s.", "Together these used 34 vCPU-minutes."]}}